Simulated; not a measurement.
{"step": "O–H → H on another O, sought towards the channel's middle, in a cell of charge +1", "site": "one of the stack's own O atoms", "place": "1.4 Å into the amorphous InGaZnO₄ from interface 1, amorphous InGaZnO₄ under amorphous HfO₂", "stack": "amorphous HfO₂ on amorphous InGaZnO₄", "series": ["a proton's hop in amorphous InGaZnO₄, towards the channel's middle, in a stack of amorphous HfO₂ on amorphous InGaZnO₄, by its depth at interface 1, amorphous InGaZnO₄ under amorphous HfO₂"], "model": "The clean cell has 260 atoms and is 11.0 × 11.0 Å in the plane. It repeats 14 Å of amorphous InGaZnO₄ and 12 Å of amorphous HfO₂, with no vacuum. The periodic stack has 14 Å of amorphous InGaZnO₄ and 12 Å of amorphous HfO₂, with two abrupt interfaces and no hydrogen. Both glasses were melted and quenched together, with walls to keep their cations from mixing, on the learned potential NEP89, and then annealed on the learned potential PET-MAD, while a restraint kept the layers from polarising along the normal. This one was chosen from 8 that r²SCAN relaxed, by their energies, gaps, built-in fields and odd coordinations. r²SCAN aged it by keeping whichever of 280 local disturbances lowered it, and relaxed its atoms and its period at a fixed area. It is one model of many possible local structures.", "method": "Plane-wave PAW DFT in our DFT code, with waves that fade out about a cutoff of 510 eV and end at 561, the one k-point (¼, ¼, ¼) and 0.01 eV of Gaussian smearing. A model of springs sketched routes for this step, with its possible partners and the sides from which they meet. A learned potential followed those, and proposed 4 routes. The meta-GGA r²SCAN took a single point at each one's top, and relaxed the ends of the lowest 3, with all atoms free in a fixed lattice. It ran a climbing-image nudged elastic band of five inner images on 1 of them. The screened hybrid HSE06 then relaxed that route's ends and band again. The values in the double range-separated hybrid HISS are single points on HSE06's structures. A charge's periodic images are removed by this study's own solution of Komsa and Pasquarello's model for layered dielectrics. A band edge is the bulk's in the same functional, lined up by the potential in its layer. Every functional's start, top and end were solved with a search for lower electronic states. This is one step at one site of one model, and another mechanism can be lower. The energies have no vibrations, tunnelling or temperature.", "known_errors": "Against 10 measured activation energies of H₂'s reaction with dangling bonds and of the H's loss, with zero-point terms, HSE06 was 0.35 eV off on average (16% of their size). That missed our marks, but beat predicting no change between like cases. The others' mean misses were: HISS 0.36 eV (17%), r²SCAN 0.39 eV (18%). At the Si and Ge of a channel, its barriers counted from H₂ in the gas were on average 0.33 eV too low (21%), and its energies to free an H atom 0.48 eV too high (18%). Some of the measured barriers count from H₂ dissolved in the oxide, which could move that first error by 0.1 eV (6%) either way. Those are all in Si, SiGe, SiC or SiO₂, and no other material's, passivant's or step's energy was checked. In 162 cases drawn at random, a wider search from another seed found a top over 0.1 eV lower in r²SCAN for 11, by up to 1.05 eV (65% of its barrier). In 124 cases, VASP's r²SCAN barrier on the same structures differed by 0.01 eV on average (0.9%).", "notes": ["In r²SCAN another route's end, with the products placed otherwise, lies 0.18 eV under this one's, so the barrier from there is that much higher."], "conventions": "The reaction energy is the end's less the start's. Each is this route's own local minimum, with the reactants or the products side by side, and their lowest form can lie well under it. Atoms keep their numbers in the clean stack, but for added ones and the site's own H, which follow those, and z runs across the layers. Each near atom is given in one periodic image, so a bond may cross the cell's edge. An IAO charge is an atom's charge in our DFT code's intrinsic atomic orbitals. This thin cell's gap is wider than the bulk's, so it can hold a carrier on atoms that it would leave in a thick layer.", "bonds_in_HSE06": {"broken": ["O82–H261"], "formed": ["O197–H261"]}, "barrier_eV": {"HSE06": 0.46, "HISS": 0.51, "r²SCAN": 0.44}, "reverse_barrier_eV": {"HSE06": 0.23, "HISS": 0.26, "r²SCAN": 0.22}, "reaction_energy_eV": {"HSE06": 0.24, "HISS": 0.25, "r²SCAN": 0.22}, "agreement_of_the_functionals": {"spread_of_the_barrier": "0.07 eV, or 15% of HSE06's barrier", "all_give_the_reaction_energy_one_sign": true}, "paths": {"HSE06": {"distance_along_it_angstrom": [0.0, 0.4, 0.84, 1.18, 1.5, 1.9, 2.22], "uncorrected_energy_eV": [0.0, 0.08, 0.46, 0.43, 0.39, 0.27, 0.23], "lengths_angstrom": {"O82–H261": [0.98, 1.0, 1.34, 1.66, 1.93, 2.29, 2.49], "O197–H261": [1.85, 1.64, 1.12, 1.01, 0.99, 1.0, 1.02]}}, "r²SCAN": {"distance_along_it_angstrom": [0.0, 0.4, 0.83, 1.18, 1.54, 1.82, 2.17], "uncorrected_energy_eV": [0.0, 0.1, 0.44, 0.42, 0.35, 0.27, 0.21], "lengths_angstrom": {"O82–H261": [0.98, 1.01, 1.39, 1.71, 2.02, 2.27, 2.48], "O197–H261": [1.84, 1.6, 1.11, 1.01, 0.99, 1.0, 1.04]}}}, "hydrogen's_vibrations_in_r²SCAN": {"moving_atoms_with_all_others_held": ["H261"], "harmonic_modes_per_cm": {"start": [945, 1107, 3243], "top": [670, 1451, 1594], "end": [1093, 1403, 2235]}, "note": "The top's unstable mode needs atoms that are held here, so it isn't among these, and the top's zero-point term keeps a mode too many.", "zero_point_energy_to_add_eV": {"barrier": {"H": -0.098, "D": -0.069}, "reverse_barrier": {"H": -0.063, "D": -0.045}, "reaction_energy": {"H": -0.035, "D": -0.025}}}, "rates": {"about": "Estimates as (kT/h) exp(−barrier/kT), with any zero-point term above, and with no entropy or tunnelling. They are for atoms that already lie as at that end, so the supply of a reactant isn't in them. A barrier under 0.15 eV has none, nor has a path with no top between its ends, or an end that is held or that lies over a dip. The isotope ratio is from the harmonic partition functions of the modes above. An error of 0.1 eV is a factor of 18 at 125 °C, and of 6 at 400 °C.", "forward at 125 °C": {"log10_per_second": {"HSE06": 8.3, "HISS": 7.7, "r²SCAN": 8.6}, "spread_in_decades": 0.9, "rate_over_that_with_D_for_every_moving_H": 2.2}, "forward at 400 °C": {"log10_per_second": {"HSE06": 10.4, "HISS": 10.1, "r²SCAN": 10.6}, "spread_in_decades": 0.5, "rate_over_that_with_D_for_every_moving_H": 1.5}, "reverse at 125 °C": {"log10_per_second": {"HSE06": 10.8, "HISS": 10.4, "r²SCAN": 10.9}, "spread_in_decades": 0.5, "rate_over_that_with_D_for_every_moving_H": 1.6}, "reverse at 400 °C": {"log10_per_second": {"HSE06": 11.9, "HISS": 11.7, "r²SCAN": 12.0}, "spread_in_decades": 0.3, "rate_over_that_with_D_for_every_moving_H": 1.2}}, "electrons_in_HSE06": {"gap of amorphous InGaZnO₄, eV": 2.62, "start": {"iao_charges": {"H261": 0.36, "O82": -0.89, "O197": -0.82}}, "top": {"iao_charges": {"H261": 0.35, "O82": -1.02, "O197": -0.77}}, "end": {"iao_charges": {"H261": 0.36, "O82": -1.1, "O197": -0.72}}}, "ends_in_HSE06": {"start": [{"atom": "H261", "bonds_angstrom": {"O82": 0.979}}, {"atom": "O82", "bonds_angstrom": {"H261": 0.979, "Ga15": 1.96, "Zn60": 1.999, "Zn58": 2.201}, "bond_angles_degrees": [89.4, 94.6, 103.9, 105.4, 114.5, 142.2]}, {"atom": "O197", "bonds_angstrom": {"Ga20": 1.855, "In21": 2.157, "In29": 2.257}, "bond_angles_degrees": [102.6, 119.0, 124.6]}], "end": [{"atom": "H261", "bonds_angstrom": {"O197": 1.025}}, {"atom": "O82", "bonds_angstrom": {"Ga15": 1.831, "Zn60": 1.894, "Zn58": 1.988}, "bond_angles_degrees": [96.2, 116.0, 141.0]}, {"atom": "O197", "bonds_angstrom": {"H261": 1.025, "Ga20": 1.914, "In21": 2.266, "In29": 2.389}, "bond_angles_degrees": [99.7, 100.7, 103.5, 107.1, 119.5, 123.5]}]}, "near_atoms_in_HSE06_angstrom": {"start": {"H261": [0.32, 0.22, 0.27], "O197": [-0.89, -0.63, -0.86], "O82": [0.97, 0.41, 0.97], "Ga20": [0.67, -1.37, -1.55], "In21": [-1.78, -1.19, 1.02], "O79": [-0.2, 2.23, -1.1], "Zn58": [1.41, 2.34, 0.0], "Ga15": [1.78, -1.31, 1.43], "Zn60": [-0.14, 1.22, 2.43], "O213": [-2.05, 0.9, 1.49], "O218": [2.11, -1.67, -0.44], "O237": [0.1, -2.05, 1.85], "In33": [-1.97, 2.14, -0.12], "O83": [1.34, -0.07, -2.68], "O259": [0.43, 3.0, 1.65], "In30": [0.13, 1.78, -3.08], "In29": [-2.68, -0.39, -2.2], "O112": [-0.04, -2.99, -2.21], "O227": [-2.14, -3.17, 0.1], "O251": [-3.75, -0.79, -0.39], "O185": [-1.81, 1.0, -3.4], "O182": [2.54, -0.71, 3.12]}, "top, those over 0.1 Å from the start": {"H261": [0.0, 0.0, 0.0], "O197": [-0.69, -0.56, -0.69], "Zn58": [1.38, 2.16, 0.04], "In29": [-2.82, -0.33, -2.28]}, "end, those over 0.1 Å from the start": {"H261": [-0.55, 0.39, -0.9], "O197": [-0.86, -0.59, -0.96], "O82": [0.99, 0.35, 1.06], "Ga20": [0.76, -1.41, -1.57], "In21": [-1.69, -1.15, 1.07], "O79": [-0.31, 1.89, -1.07], "Zn58": [1.36, 2.04, 0.07], "Zn60": [-0.04, 1.15, 2.44], "O213": [-2.18, 0.9, 1.49], "In33": [-2.1, 2.19, -0.07], "In29": [-2.81, -0.35, -2.32], "O227": [-2.1, -3.06, 0.05], "O182": [2.56, -0.72, 3.23]}}, "run_times": ["r²SCAN relaxation in our DFT code (260 atoms): 120 s on 16 vCPUs (AMD EPYC).", "r²SCAN single point with a search for lower states in our DFT code, 4 runs (260 to 261 atoms): 162 to 261 s each on 32 vCPUs (AMD EPYC, Intel Xeon).", "sketches of the reaction's routes from a model of springs: 3 s on 2 vCPUs (AMD EPYC).", "searches for saddles and their ends with a learned potential, and not DFT (261 atoms): 18 s on one shared H100.", "r²SCAN single point in our DFT code, 4 runs (261 atoms): 63 to 78 s each on 16 vCPUs (AMD EPYC).", "r²SCAN relaxation of a reaction's end in our DFT code, 6 runs (261 atoms): 135 to 220 s each on 16 vCPUs (AMD EPYC, Intel Xeon).", "r²SCAN elastic band in our DFT code (261 atoms): 485 s on 32 vCPUs (AMD EPYC).", "HSE06 relaxation in our DFT code (260 atoms): 395 s on 32 vCPUs (AMD EPYC).", "HSE06 single point with a search for lower states in our DFT code (260 atoms): 70 s on one H100.", "HSE06 relaxation of a reaction's end in our DFT code, 2 runs (261 atoms): 22 to 30 s each on one H200.", "HSE06 elastic band in our DFT code (261 atoms): 121 s on one H100.", "HSE06 single point with a search for lower states in our DFT code, 3 runs (261 atoms): 60 to 66 s each on one H200.", "HISS single point with a search for lower states in our DFT code, 2 runs (260 to 261 atoms): 80 to 98 s each on one H200.", "HISS single point with a search for lower states in our DFT code, 2 runs (261 atoms): 92 to 96 s each on one H100.", "r²SCAN displacements of hydrogen in our DFT code, 3 runs (261 atoms): 225 to 263 s each on 16 vCPUs (AMD EPYC)."]}